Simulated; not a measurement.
{"material": "amorphous Ge₁₅Te₈₅", "nominal_atomic_percent": {"Ge": 15.0, "Te": 85.0}, "how_its_cells_were_made": "A learned potential (a NEP) cooled 6 melts of about 100 atoms (starting temperature 1200 K) at 0.7 K/ps, under 0.3 GPa, and another, PET-MAD, annealed them. VASP, in r²SCAN+rVV10 without spin, then relaxed each glass's atoms and volume at 0 K. The melts were cooled under a load, which was chosen to bring six trial glasses near their measured densities. So fast a quench leaves more disorder than a real glass has, and the composition may really crystallise or unmix.", "cell": "Number 6 of 6. One cell's values scatter about the glass's.", "atoms_in_the_cell": {"Ge": 15, "Te": 85}, "structure": {"method": "A learned potential's quench, last relaxed in r²SCAN+rVV10 by our DFT code.", "cubic_cell_side_angstrom": 15.173, "positions_angstrom": {"Ge": [[11.46, 6.1, 11.73], [14.05, 10.0, 12.69], [2.32, 13.82, 6.54], [5.78, 10.82, 14.15], [1.7, 2.65, 11.73], [3.78, 15.03, 4.75], [10.37, 9.33, 13.63], [4.53, 6.98, 2.27], [14.46, 2.41, 14.75], [4.43, 2.89, 1.08], [2.65, 3.29, 7.4], [4.16, 5.01, 10.76], [14.44, 9.02, 8.73], [9.28, 9.11, 5.14], [14.95, 4.29, 10.35]], "Te": [[0.87, 4.29, 0.48], [13.33, 5.89, 13.58], [9.73, 14.92, 2.23], [12.45, 14.69, 6.96], [11.35, 1.66, 4.34], [8.48, 3.99, 0.94], [12.72, 11.05, 8.8], [13.66, 14.97, 4.32], [2.97, 5.6, 4.21], [8.88, 14.18, 8.91], [1.24, 9.51, 3.24], [8.64, 7.44, 14.41], [5.5, 1.04, 6.4], [4.64, 4.27, 5.97], [6.03, 8.32, 11.17], [12.82, 7.21, 7.6], [6.14, 9.89, 1.43], [0.96, 11.41, 13.5], [9.39, 1.65, 6.9], [12.88, 14.1, 0.5], [7.66, 4.86, 8.89], [10.74, 8.49, 11.11], [2.4, 1.79, 3.6], [12.81, 3.69, 5.78], [8.58, 13.51, 13.35], [4.01, 8.4, 4.84], [1.3, 13.41, 2.26], [13.41, 6.63, 2.96], [10.12, 12.99, 5.9], [1.72, 11.42, 10.74], [0.43, 12.68, 4.9], [13.3, 2.85, 12.44], [10.49, 1.05, 15.05], [9.35, 8.63, 7.73], [14.99, 7.83, 5.06], [4.59, 13.14, 14.39], [11.82, 9.48, 4.5], [0.0, 8.24, 11.09], [6.09, 14.2, 12.18], [3.72, 2.5, 9.77], [14.55, 1.98, 8.89], [12.31, 5.08, 9.4], [13.0, 8.5, 14.64], [7.77, 11.27, 4.81], [8.66, 11.14, 2.16], [12.54, 2.56, 1.34], [8.1, 2.05, 9.41], [1.18, 5.41, 7.97], [7.77, 10.79, 8.45], [6.29, 4.34, 2.69], [3.26, 6.85, 9.08], [6.64, 4.95, 11.68], [7.87, 10.94, 12.54], [7.95, 7.19, 3.89], [5.46, 14.03, 2.95], [9.63, 4.48, 12.74], [5.56, 13.82, 7.93], [3.68, 11.63, 1.98], [8.57, 4.2, 6.01], [2.68, 5.44, 12.91], [14.46, 11.8, 1.17], [1.35, 9.4, 7.28], [6.26, 2.01, 12.39], [2.01, 7.65, 1.37], [11.38, 11.94, 14.54], [14.69, 4.15, 2.96], [11.42, 14.45, 9.88], [0.17, 0.34, 11.13], [7.37, 1.13, 3.11], [12.32, 11.83, 11.8], [4.26, 8.93, 13.16], [2.5, 14.03, 10.52], [9.92, 6.51, 1.51], [11.44, 12.06, 3.57], [5.15, 10.09, 9.07], [4.68, 5.24, 14.89], [3.07, 1.38, 13.71], [4.2, 11.87, 6.47], [0.96, 1.76, 6.03], [10.42, 2.21, 11.22], [10.88, 5.48, 4.86], [6.2, 7.55, 6.2], [6.73, 1.59, 0.15], [0.64, 0.14, 14.42], [14.55, 12.97, 7.92]]}}, "density": {"method": "The volume that VASP's r²SCAN+rVV10 gave after the learned potential's quench.", "known_error": "It was about 4% under the measured density in 32 chalcogenide glasses and films.", "g_per_cm3": 5.67}, "thermal_conductivity": {"method": "Calculated by the harmonic theory of Allen and Feldman, in r²SCAN+rVV10 without spin, by our plane-wave PAW DFT code. That relaxed the cell's atoms again at its volume, to 0.003 eV/Å, and found its force constants by perturbation theory, at 300 eV and Γ. They were interpolated to 4×4×4 wavevectors, with the long-ranged forces of the Born charges. A mode's diffusivity sums its couplings to the others by the heat flux, and we gave that sum's delta function a Gaussian's standard deviation of 0.26 meV, which is four spacings of the lower half of the modes. The modes have Bose–Einstein statistics, and the structure is frozen at every temperature. Anharmonicity, the long free paths of sound waves, any electrons' heat and a film's interfaces are left out.", "known_error": "It usually reads low, and it failed its check on changes. For about 35 chalcogenide glasses and films at room temperature, it gave a median of about 0.75 of the measured value, and 0.6 to 1.15 for eight in ten. Most bulk selenides read about 0.7, as did Ge₂Sb₂Te₅, the best-measured film, while one laboratory's films and two Te-rich glasses mostly read high. It followed the changes among bulk Ge–Ga–Se glasses, but among like tellurides it did worse than assuming none. Other temperatures are unchecked, and many such glasses soften or crystallise below 600 K.", "at_300_k_w_per_m_k": 0.138, "along_x_y_and_z_at_300_k_w_per_m_k": [0.128, 0.145, 0.14], "by_temperature_w_per_m_k": {"100 K": 0.131, "150 K": 0.135, "200 K": 0.137, "250 K": 0.137, "300 K": 0.138, "400 K": 0.138, "500 K": 0.138, "600 K": 0.138}}, "dielectric_response": {"method": "Perturbation theory in r²SCAN+rVV10 by our DFT code, on one shifted k-point, with the ions' part from the harmonic modes at Γ. One soft mode can dominate that part in a cell.", "known_error": "These weren't checked against measurements, and defect levels in a quenched cell's gap can inflate them. In 99 chalcogenide cells the electronic constant was a median 6% above that of a method in VASP, and the static one 9%. In this cell, the program warned that the k-points may be too few for this response.", "electronic_dielectric_constant": 22.2, "static_dielectric_constant": 43.3, "mean_born_charges_e": {"Ge": 2.25, "Te": -0.4}}, "run_times": ["r²SCAN+rVV10 relaxation, perturbation theory with a field and Allen–Feldman sums in our DFT code (100 atoms): 4,010 s on 16 vCPUs (AMD EPYC)."]}